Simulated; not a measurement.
{"formula": "Sc2CuIn", "space_group": "Fm-3m", "property": "plasma frequency and Fermi velocity", "method": {"name": "r²SCAN", "program": "The DFT code and BoltzTraP2 26.3.1", "known_error": "In our tests on 28 metals, its plasma frequencies missed the measured ones by 13% in the median and were mostly too high, most of all in the magnets Fe and FeSn, at 1.7 and 2.6 times the measured."}, "notes": ["BoltzTraP2 interpolated the bands from 1440 irreducible k-points. The sums over the Fermi surface are at 300 K, without spin–orbit coupling. The plasma frequency is Drude's, unscreened. All electrons are taken to have one mean free path λ, which isn't calculated. Correlations that make electrons heavier are left out."], "caution": "The crystal's structure or ground state is in some doubt; see the notes after the results.", "structure": {"cell": {"a": 6.83}, "sites": [["Sc", "8c", 0.25, 0.25, 0.25], ["Cu", "4a", 0, 0, 0], ["In", "4b", 0.5, 0.5, 0.5]], "relaxed_in": "r²SCAN", "starting_structure": "a calculated one from the Alexandria database"}, "values": {"plasma_frequency_eV": 3.21, "rms_fermi_velocity_1e5_m_per_s": 3.72, "resistivity_times_mean_free_path_1e-16_ohm_m2": 18.3}, "ground_state": {"method": "r²SCAN", "program": "dft", "energy_above_hull_meV_per_atom": 72, "magnetic_order": "none"}, "notes_on_the_results": {"notes": ["On their own k-mesh, these sums have 0.57 states per eV and atom at the Fermi level.", "The remaining notes are on the crystal's structure and ground state.", "Another structure of this formula, one from Alexandria in space group P4/mmm, lies 44 meV per atom below the crystal."]}, "run_times": {"this_property": ["r²SCAN single point with band energies, 8 runs (4 atoms, 8×8×8 k-mesh): from 8 s (bands at 45 k-points) to 17 s (bands at 320 k-points) on 4 vCPUs (Intel Xeon), summing to 1.8 min.", "r²SCAN single point with band energies (4 atoms, 8×8×8 k-mesh, bands at 1,440 k-points): 12 s on 16 vCPUs (Intel Xeon).", "BoltzTraP2, band interpolation and Boltzmann transport, 5 runs (4 atoms): from 5 s (3 bands, 220 irreducible k-points) to 26 s (5 bands, 1,440 irreducible k-points) on 4 vCPUs, summing to 53 s.", "Together these used 14 vCPU-minutes."]}}